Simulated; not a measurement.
{"formula": "V3Ru7", "space_group": "Immm", "property": "optical response and colour of a metal", "method": {"name": "r²SCAN", "program": "dft", "known_error": "In our tests on 21 metals, its reflectance near 633 nm missed the measured one by 4 percentage points in the median, but by 19 to 28 in copper, TiN and AuAl₂, and in an earlier test by 38 in VN."}, "notes": ["The spectrum is that of independent particles, without local fields or spin–orbit coupling. The free electrons' damping isn't calculated, but taken as 0.1 eV. The transitions between bands are smeared by 0.1 eV, and their lifetimes, which would smooth peaks and dips, are left out.", "A reflectance is a flat surface's at normal incidence, and the colour is that of its mirror reflection in daylight. They and ε are means over polarisations. The film is free-standing and has that mean ε, and the sunlight is AM1.5G. The sphere is far smaller than the wavelength, and a value for a range is a mean over photon energy.", "The lowest plasmon is taken as the first energy at which ε₁ rises through zero with an ε₂ under 2, or under 5 if that zero is sharp. The strongest peak of energy loss can lie far higher. Over 8 eV ε₁ often grazes zero, so the plasmon can be many eV wide, and another zero could have counted. Its energy hasn't been tested against measurement."], "values": {"unscreened_plasma_energy_of_free_electrons_eV": 3.84, "least_unscreened_plasma_energy_over_polarisations_eV": 3.12, "polarisation_of_plasmon_and_onset": "along a", "lowest_plasmon_eV": 10.9, "interband_onset_eV": null, "reflectance_percent": {"450 nm": 70, "550 nm": 69, "633 nm": 69, "650 nm": 69}, "permittivity_at_633_nm": {"ε1": -1.5, "ε2": 56}, "interband_ε2": {"0.5 eV": 111, "0.75 eV": 72, "1 eV": 85, "1.25 eV": 73, "1.5 eV": 61, "2 eV": 55, "3 eV": 35, "5 eV": 9.0}, "plasmonic_quality_−ε1/ε2_at_633_nm": 0.03, "colour_CIELAB": {"L*": 87, "a*": 0, "b*": -1, "C*": 1}, "sunlight_absorbed_by_an_opaque_piece_percent": 30, "daylight_through_a_10_nm_film_percent": 7, "width_of_hyperbolic_range_eV": 0.0, "absorption_of_a_small_sphere_in_water_um2_per_um3": {"400 to 700 nm": 5.9, "700 to 1350 nm": 2.1}, "mean_interband_ε2_from_800_to_2500_nm": 77}, "structure": {"cell": {"a": 4.055, "b": 5.32, "c": 12.464}, "sites": [["V", "2a", 0, 0, 0], ["V", "4j", 0.5, 0, 0.3051], ["Ru", "2d", 0.5, 0, 0.5], ["Ru", "4i", 0, 0, 0.2002], ["Ru", "8l", 0, 0.2513, 0.3935]], "relaxed_in": "r²SCAN", "starting_structure": "a calculated one from the Alexandria database"}, "ground_state": {"method": "r²SCAN", "program": "dft", "energy_above_hull_meV_per_atom": 110, "magnetic_order": "none"}, "notes_on_the_results": {"notes": ["The free electrons' plasma energy is 3.84 eV (4.3 along a, 4.0 along b and 3.1 along c). The plasmon is given for light polarised along a, where the crystal conducts best. That polarisation's ε₁ first rises through zero at 0.75 eV, but with an ε₂ of 71 that is too damped to count as a plasmon. The lowest zero that is sharp, or has little loss, is the plasmon at 10.90 eV.", "For light polarised along a, the ε₂ of the transitions between bands is already over 1 at 0.3 eV, the lowest energy that is looked at, so no onset is given. A clear window, in which it stays under 1 just above the plasmon, is looked for only where the plasmon lies under 5 eV.", "At 633 nm, by axis, ε is −3.0 + 59i along a, −3.4 + 48i along b and 1.9 + 60i along c. Depending on the polarisation, it reflects 70% along a, 68% along b and 69% along c, a contrast of 2 points.", "The absorption of a small sphere of it in water has no strong, clear peak between 0.5 and 5 eV, but rises to 36 μm² per μm³ by 5 eV. The sphere's plasmon needs ε₁ near −3.5 and a small ε₂.", "From 1.06 eV to 1.99 eV, ε₁ is negative for one polarisation and positive for another, and that is the widest of several such stretches. But to count as hyperbolic it has to be larger in size than ε₂ in both, and no such range is 0.05 eV wide. Within that stretch it comes nearest at 1.16 eV, where ε is 19 + 81i along a, −9.5 + 79i along b and 15 + 76i along c."]}, "run_times": {"this_property": ["r²SCAN single point with independent-particle optics (10 atoms, 480 k-points, 240-point k-mesh for the optics, 170 bands, k·p interpolation between the k-points): 4.2 min on 4 vCPUs (Intel Xeon)."]}}